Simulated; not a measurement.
{"formula": "TmNiBi", "space_group": "F-43m", "property": "orbital make-up of the electronic states", "method": {"name": "r²SCAN, with Löwdin's projections of the states", "program": "our DFT code", "known_error": "In our tests on 61 crystals, our DFT code and VASP agreed within 0.05 eV on a centre and 1 point on a share nine times in ten, but another choice of orbitals often changes a share by 10 to 60% of itself, and typically moves a centre by 0.1 eV, or by 0.3 for an early metal's d and 0.7 for a metal's p."}, "notes": ["Our DFT code projects the states on free atoms' orbitals, made orthogonal by Löwdin's method, and our own script averages over energy, so counts and shares are approximate.", "A shell's centre is the mean energy of the middle 80% of its filled states, over all its element's atoms, and its marks are the means around their 10% and 90% points. Its count includes its share of the bonds, so a formally empty shell has one too.", "Energies are from the valence-band top, and states are counted down to −12 eV, or −17 for Tm 5d, Bi 6s and Bi 6p. A shell may have gaps between its marks, so its centre is a mean and needn't be a level. Weight in a distant band can pull a mark far out, and the centre too.", "The shares of the highest filled and the lowest empty state are means over any states that are degenerate with them. Those within 0.3 eV can differ, since a flatter band nearby can outweigh that state.", "The rest of the states lies in shells that aren't named, such as most elements' outer s, or in no orbital, as between the atoms. Most metals' empty p shells aren't projected on, so their neighbours' counts and shares take in part of that weight.", "The d shell of Tm is wide enough to take in part of the neighbours' states, so its weight in the filled states can be too high.", "These states are calculated without spin–orbit coupling, which would split Bi 6p.", "The remaining notes are on the crystal's structure and ground state.", "Tm is calculated as trivalent, with its 4f electrons held in the core, so their moment and levels are left out. Its PAW file is pslibrary's, regenerated with an added f projector that was set by agreement with VASP.", "Tm's empty 4f level may really lie below the conduction band, and narrow the gap.", "Without spin–orbit coupling, the gap in r²SCAN of a compound of Pb, Bi or Po can be far wider than the real one, as it is in PbTe and Bi₂Te₃.", "The ground state's values with spin–orbit coupling are our DFT code's without it, plus the changes that VASP finds in r²SCAN, since our DFT code can't add it with our PAW files that hold 4f electrons in the core."], "caution": "The crystal's structure or ground state is in some doubt; see the notes after the results.", "values": {"filled_shells": {"Tm 5d": {"electrons_per_atom": 2.2, "centre_eV": -2.74, "lower_mark_eV": null, "upper_mark_eV": -0.9}, "Ni 3d": {"electrons_per_atom": 9.0, "centre_eV": -1.97, "lower_mark_eV": -3.1, "upper_mark_eV": -1.2}, "Bi 6s": {"electrons_per_atom": 1.6, "centre_eV": -11.72, "lower_mark_eV": -12.2, "upper_mark_eV": -9.8}, "Bi 6p": {"electrons_per_atom": 3.7, "centre_eV": -3.48, "lower_mark_eV": -5.3, "upper_mark_eV": -1.2}}, "shares_within_0.3_eV_of_the_valence_band_top_percent": {"Tm 5d": 62, "Bi 6p": 21, "Ni 3d": 10, "the rest": 7}, "shares_within_0.3_eV_of_the_conduction_band_bottom_percent": {"Tm 5d": 46, "Ni 3d": 35, "Bi 6p": 12, "the rest": 6}, "shares_of_the_highest_filled_state_percent": {"Tm 5d": 73, "Bi 6p": 17, "Ni 3d": 3, "the rest": 7}, "shares_of_the_lowest_empty_state_percent": {"Tm 5d": 43, "Ni 3d": 42, "Bi 6p": 12, "the rest": 3}}, "structure": {"cell": {"a": 6.37}, "sites": [["Tm", "4a", 0, 0, 0], ["Ni", "4c", 0.25, 0.25, 0.25], ["Bi", "4b", 0.5, 0.5, 0.5]], "relaxed_in": "r²SCAN", "starting_structure": "a calculated one from the Materials Project"}, "ground_state": {"method": "r²SCAN", "program": "our DFT code", "energy_above_hull_meV_per_atom": 0, "magnetic_order_without_4f_moments": "none"}, "notes_on_the_results": {"notes": ["Part of Tm 5d lies far down, among the s bands, which pull its lower mark down to −8.2 eV, so that isn't given as a value.", "The remaining notes are on the crystal's structure and ground state.", "The ground state's band edges weren't searched for again with spin–orbit coupling, so its gap with that may be too wide."]}, "run_times": {"this_property": ["Our DFT code, r²SCAN single point with density of states (3 atoms, 8×8×8 k-mesh, 15×15×15 k-mesh for the density of states): 10 s on 4 vCPUs (AMD EPYC)."]}}